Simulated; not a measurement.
{"formula": "RuAl", "space_group": "Pm-3m", "property": "relaxed structure and ground state", "method": {"name": "SCAN", "program": "VASP 6.6.1", "in_general": "The crystal is relaxed with density functional theory in VASP, a plane-wave PAW code, using SCAN, a meta-GGA functional, with spin. DFT starts from a learned potential's guess (PET-MAD or PET-OMat) where that lies near the starting structure, and from the starting structure too where the guess goes far. A few collinear magnetic orders are tried wherever a moment survives, and the relaxation keeps the starting symmetry unless such an order lowers it. All this is at 0 K, for perfectly ordered crystals, without zero-point energy, spin–orbit coupling, a Hubbard U or long-range dispersion forces. VASP gives the energies, forces and stresses, and our own optimiser moves the atoms and the cell, with the stress corrected for the finite cutoff."}, "structure": {"cell": {"a": 2.966}, "sites": [["Ru", "1a", 0, 0, 0], ["Al", "1b", 0.5, 0.5, 0.5]], "relaxed_in": "SCAN", "starting_structure": "a measured one from the Crystallography Open Database", "before_relaxation": {"space_group": "Pm-3m", "cell": {"a": 2.992}, "sites": [["Ru", "1a", 0, 0, 0], ["Al", "1b", 0.5, 0.5, 0.5]]}}, "values": {"volume_Å3_per_atom": 13.05, "density_g_per_cm3": 8.15, "formation_energy_eV_per_atom": -0.85, "band_gap_eV": 0.0, "magnetic_order": "none"}, "measured": ["Measured at an unlisted temperature: a = 2.992 Å (Acta Metallurgica 41, 863, 1993; COD 1527371). The relaxed volume is 2.6% smaller."], "notes_on_the_results": {"notes": ["Relaxed RuAl: space group Pm-3m, 2 atoms in the primitive cell, 13.05 Å³ per atom, 8.15 g/cm³", "Neighbours: Ru has 8 Al at 2.57 Å and 6 Ru at 2.97 Å. Al has 8 Ru at 2.57 Å and 6 Al at 2.97 Å.", "Formation energy: −0.850 eV per atom, from hcp Ru (space group P6_3/mmc) and fcc Al (space group Fm-3m).", "Magnetism: no moments. No lower state came from starting with parallel or opposed spins. The first, coarse run had moments, which died in the relaxation.", "Band gap (SCAN): none, so it is a metal. The density of states at the Fermi level, averaged over about 0.1 eV, is 0.75 per eV per atom."]}, "run_times": {"this_calculation": ["VASP, SCAN single point, 7 runs (light settings): from 18 s (2 atoms, 1,458 k-points) to 87 s (4 atoms, 1,024 k-points, spin-polarised) on 4 vCPUs, summing to 5.3 min.", "The learned potential PET-OMat, finite-difference Hessian to precondition DFT's relaxation, 3 runs (2 atoms): 7 to 8 s each on 4 vCPUs (Intel Xeon), summing to 23 s.", "VASP, SCAN relaxation, 3 runs (2 atoms, 3 steps): from 86 s (4,394 k-points) to 2.2 min (2,048 k-points, spin-polarised) on 4 vCPUs, summing to 5.9 min.", "VASP, SCAN single point with band energies (2 atoms, 13×13×13 k-mesh, bands at 146 k-points): 39 s on 4 vCPUs (Intel Xeon).", "Together these used 49 vCPU-minutes."]}}